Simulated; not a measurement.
{"formula": "K2Y2PaSe6", "space_group": "C2/m", "property": "effective masses", "method": {"name": "r²SCAN+rVV10 without spin–orbit coupling or phonons, as the bare bands' conductivity masses, averaged over each edge's carriers at 300 K", "program": "The DFT code and BoltzTraP2 26.3.1", "known_error": "We have no test on magnets or on bands as narrow as its holes', whose masses depend strongly on the functional, and whose real carriers often hop as small polarons."}, "notes": ["A carrier's mass is the harmonic mean over directions.", "The distance to the next band is the least at one k-point, among the states within 0.1 eV of the edge.", "A density-of-states mass is that of one band with both spins which would hold as many carriers.", "The moments are held in their order, which a real crystal may have lost at 300 K. Another order, even of nearly the same energy, can halve or double a heavy mass.", "Values are capped at 50 mₑ. A heavier mass is only rough, and the interpolation's noise can make it far too light.", "In reality an actinide's 5f bands are much changed by spin–orbit coupling and by correlation, which are left out, so the figures for any edge that is made of them are only a rough guide.", "Coordinates of k are in the reciprocal axes of the conventional cell.", "The remaining notes are on the crystal's structure and ground state.", "Few compounds of Pa have been made, so a missing competing phase is likelier than usual.", "A partly filled 5f shell has several states in r²SCAN, and a calculation can end in one that is up to 0.1 eV per atom above the lowest, with another gap and another ranking of the magnetic orders.", "r²SCAN puts the filled 5f levels of protactinium too high and the empty ones too low, so the real gap may be much wider than r²SCAN's.", "With spin–orbit coupling a gap in r²SCAN+rVV10 is usually too narrow, so it needn't be nearer the real one than the gap without.", "r²SCAN+rVV10 can choose the wrong magnetic order, or give one to a crystal that really has none."], "caution": "Some of these results are doubtful; see the notes after them.", "structure": {"cell": {"a": 7.205, "b": 12.474, "c": 8.041, "beta": 107.48}, "sites": [["K", "4g", 0, 0.1675, 0], ["Y", "4h", 0, 0.3335, 0.5], ["Pa", "2c", 0, 0, 0.5], ["Se", "4i", 0.2637, 0, 0.2948], ["Se", "8j", 0.2348, 0.1664, 0.7053]], "relaxed_in": "r²SCAN+rVV10", "starting_structure": "a calculated one from the Alexandria database"}, "values": {"electron_mass_mₑ": 1.9, "electron_masses_by_direction_mₑ": {"at 8° from a": 1.6, "along b": 1.8, "at 8° from the normal to the ab plane": 2.3}, "electron_density_of_states_mass_mₑ": 2.3, "effective_density_of_conduction_states_at_300_K_per_cm3": 8.7e+19, "conduction_bottom_at": "zone-boundary point k = (0.5, 0.5, −0.5)", "distance_to_the_next_conduction_band_of_its_spin_eV": 0.01, "distance_to_the_conduction_bottom_of_the_other_spin_eV": 0.1, "hole_mass_mₑ": "over 50", "hole_masses_by_direction_mₑ": {"at 3° from a": "over 50", "along b": "over 50", "at 3° from the normal to the ab plane": "over 50"}, "hole_density_of_states_mass_mₑ": 14, "effective_density_of_valence_states_at_300_K_per_cm3": 1.3e+21, "valence_top_at": "Γ", "distance_to_the_next_valence_band_of_its_spin_eV": 1.82, "distance_to_the_valence_top_of_the_other_spin_eV": 1.73}, "ground_state": {"method": "r²SCAN+rVV10", "program": "dft", "energy_above_hull_meV_per_atom": 14, "magnetic_order": "ferromagnetic", "kind_of_order_is_decided_in_this_method": false}, "notes_on_the_results": {"notes": ["Holes, whose edge lies at Γ: 58 mₑ at 3° from a, 100 along b and 350 at 3° from the normal to the ab plane, with a harmonic mean of 100. Their density-of-states mass, that of one band with both spins which would hold as many carriers as all their valleys do, is 13.9 mₑ. At the edge's own wavevector, the next band of its spin lies 1.82 eV lower. Among the states within 0.1 eV of the edge, that vertical distance is no smaller. The other spin's edge lies about 1.73 eV lower.", "HSE06 puts the conduction bottom at zone-boundary point k = (0, 1, 0), so the electrons' masses may differ from these.", "HSE06 puts the valence top at zone-boundary point k = (0, 1, 0), so the holes' masses may differ from these.", "The gap of these bands, 0.78 eV, is well under HSE06's, 2.11, so their edges may be other states than the real ones, or have other shapes.", "The remaining notes are on the crystal's structure and ground state.", "The ground state's moments on protactinium are the spins alone, without the orbital moments that spin–orbit coupling brings. The real moments on protactinium, and their order, may be quite different, or they may vanish.", "The magnetic order is undecided, since the lowest states are too close to rank with confidence."]}, "run_times": {"this_property": ["r²SCAN+rVV10 single point with band energies, 6 runs (11 atoms, 108 k-points, spin-polarised): from 14 s (bands at 16 k-points) to 55 s (bands at 320 k-points) on 16 vCPUs, summing to 3.9 min.", "BoltzTraP2, band interpolation and Boltzmann transport (11 atoms, 10 bands, 572 irreducible k-points): 32 s on 4 vCPUs (AMD EPYC).", "Together these used 64 vCPU-minutes."]}}